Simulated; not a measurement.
{"reaction": "[Ru(NH₃)₅(H₂O)₂]⁴⁺ + e⁻ ⇌ [Ru(NH₃)₅(H₂O)]³⁺ + H₂O", "what": "Reduction of Ru(IV) with 5 × ammonia, at a net charge of +4, to Ru(III), with no proton", "ligand": {"name": "ammonia", "as_a_neutral_molecule": "NH₃", "SMILES_without_its_movable_protons,_and_with_its_donors_numbered": "[NH3:1]"}, "about": "An equilibrium in water at 25 °C and infinite dilution, of the sort that decides what wet etches, cleans and polishes dissolve and keep in solution. A complex here has one central atom, and is given in its lowest form found, with whatever number of bound waters that has. Ions and ligands are crossed to fill series, so many of these species would really precipitate, polymerise or react further, or form too slowly to be seen, and none of that is considered.", "series": ["Reduction of M(IV) with 5 × ammonia, at a net charge of +4, to M(III), with no proton", "Reduction of Ru(IV) with 5 × L, at a net charge of +4, to Ru(III), with no proton", "Reduction of Ru(IV) with n × ammonia, at a net charge of +4, to Ru(III), with no proton", "Reduction of Ru(IV) with 5 × ammonia, at a net charge of q, to Ru(III), with no proton"], "method": {"solvent": "There are two models of the water, both inside a continuum. The fuller one gives each solute 12 explicit outer waters, beyond any that are bound to its centre. The other has no outer waters. The continuum has no hydrogen bonds, and hydrates small or highly charged ions too weakly, so without outer waters a reaction that neutralises charge is often too favourable by many powers of ten.", "structures": "The learned potential OrbMol-v2, with a cheap continuum and corrections from DFT, searched the number of bound waters, the donors, the protons' places, the shape and the conformation. The lowest forms were then relaxed in B3LYP-D4 by PySCF, in C-PCM water with SMD's radii, with def2-SVP on H to F, def2-TZVP on heavier atoms (less the main groups' f functions), and diffuse functions on N, chalcogens and halogens. They were ranked by their free energy in ωB97M-V, the main method, less 8 kJ/mol for each bound water, which is our estimate of its gain from outer waters. The lowest was given outer waters, as were any close second and any likely form with one or two more bound waters, which may last only among outer ones. The lowest of those was then taken, by that method and the potential's vibrations, or by DFT's own where those were in doubt. It's used in every method. The model with no outer waters uses the form from which that cluster was begun, which needn't be its own lowest. Except under its clusters, a species is described below as it is with no outer waters.", "outer_waters": "The learned potential searched about 250 arrangements of the outer waters on that form, and B3LYP-D4 relaxed the whole of the likeliest cluster in which the solute keeps its protons and ligands. Its vibrations are from one-sided differences of DFT's forces, less the potential's estimate of their anharmonic error. A solute X has the chemical potential of X(H₂O)₁₂, less that of (H₂O)₁₂ at a twelfth of the liquid's concentration. One minimum so stands for the liquid's many arrangements. Bound waters may come off as it relaxes, which leaves more than 12 outer ones, and those further ones are subtracted at water's own chemical potential. The solute's conformation isn't searched again among the waters, so it may keep an inner hydrogen bond that they would really open. A free ligand, or an ion with only water's ligands, usually has the mean of two or three independent searches. Any CCSD(T) value with outer waters is ωB97M-V's, plus what CCSD(T) changes in the reaction without them, in which each proton is for this counted as H₃O⁺ less H₂O. There is none if a species has another form among the waters.", "free_energies": "All methods share the terms for nuclear motion: a rigid rotor with B3LYP-D4's unscaled harmonic vibrations, from differences of its forces, with Grimme's free-rotor entropy for modes under about 100 cm⁻¹. Small imaginary wavenumbers, which waters' nearly free turns often give, count as real. The terms include the spin's multiplicity and the symmetry number, which for a complex and its clusters is that of its donors on the nearest ideal polyhedron, halved if it's chiral and its ligand isn't. A linear complex has the whole molecule's, if that is larger. Other forms, conformers and orbital degeneracy aren't counted. Solutes are at 1 mol/L, and water is the pure liquid.", "energies": "Final energies are single points by PySCF, in the def2-TZVPD basis with density fitting, in SMD's continuum of water at 25 °C, with SMD18's radii for Br and I and at least 2 Å for each metal. Elements past Kr have def2's scalar-relativistic core potentials, and there is no other relativity, no spin–orbit coupling and no counterpoise correction. The second continuum is C-PCM, with 1.2 times the van der Waals radii (1.32 Å for H, and at least 2.4 Å for metals) and no surface tensions. The values in a vacuum are on the same structures. There most ions with two or more negative charges don't bind their last electrons, which only the basis holds in. Open shells are unrestricted. Several fillings of the centre's open shell were tried where its levels lie close.", "water": "With outer waters, a water molecule's chemical potential is the step from (H₂O)₁₂ to (H₂O)₁₃, by the means of about 16 searches of each. Without them, it's that of one molecule in the continuum, at 55.34 mol/L.", "protons": "With outer waters, the proton's chemical potential is calculated, as the step from (H₂O)₁₂ to H⁺(H₂O)₁₂. Without them it isn't calculated: its hydration free energy is −1112.5 kJ/mol, which Tissandier and colleagues derived from measurements (as given by Kelly, Cramer and Truhlar, J. Phys. Chem. B 111, 408).", "electrons": "The electron is at the standard hydrogen electrode, with H₂ gas at 1 bar calculated in the same method.", "properties": "Charges, spins and Wiberg's bond orders are of ωB97M-V's orbitals in SMD, in intrinsic atomic orbitals that are built on the free atoms' Hartree–Fock orbitals. The frontier levels are that calculation's too, where the lowest empty one is often a diffuse state, and the dipole is about the centre of mass.", "tests": "Of 464 species that were searched again with twice the starts, 13 came out over 14 kJ/mol lower with outer waters, which is 2.5 powers of ten in a constant, and 13 as much higher. The largest fall was 25 kJ/mol. Of 925 searches of outer waters on ions that had several, 1 ended over 25 kJ/mol above their middle one, or the lower of two. Such a stray is left out, but wouldn't be noticed in a complex with a ligand, which nearly always has only one. In 189 reactions with no outer waters, ωB97M-V/def2-QZVPPD was 2.9 kJ/mol from the main method on average (4.2% of their free energies' mean size). In 189 reactions with no outer waters, ωB97M-V by Psi4 was 0.9 kJ/mol from the main method on average (1.3% of their free energies' mean size).", "runs": "The runs below include those on rival forms, whose warnings needn't apply to the forms that are used."}, "results": [{"model": "with 12 outer waters", "equation": "[Ru(NH₃)₅(H₂O)₂]⁴⁺ + e⁻ ⇌ [Ru(NH₃)₅(H₂O)]³⁺ + H₂O", "known_error": "Against 76 potentials that were measured, or follow from measured constants, ωB97M-V's values with 12 outer waters were 0.20 V off on average (34% of their mean size), with a mean error of +0.12. The other methods' average misses were: PBE0-D3(BJ) 0.19, r²SCAN-D4 0.31, CCSD(T) 0.08 (on 12). Between like-charged cases that differ only in the ion or the ligand, the 104 changes were off by 35% of their measured mean size, and 96% of the 83 of 0.2 V or more had the right sign. Within one oxidation state, the 46 changes were off by 14% of their measured mean size, and 100% of the 35 of 0.2 V or more had the right sign. The check of ωB97M-V, whose marks were 0.3 V, 50% and 85%, was passed. For the 5 with this ligand, the mean error was +0.09, with a standard deviation of 0.03. Too few have this case's charges or this ion to give an error for those.", "scatter": "Independent searches of one solute's outer waters scatter by about 6 kJ/mol, which here is a standard deviation of about 0.08 in the value.", "standard potential against the hydrogen electrode, in V": {"ωB97M-V": 1.96, "PBE0-D3(BJ)": 2.0, "r²SCAN-D4": 1.59}, "agreement": "The 3 methods agree in sign, and span 0.41, or 21% of ωB97M-V's value. They share the structures and the model of the water, whose errors aren't in that spread."}, {"model": "with no outer waters", "equation": "[Ru(NH₃)₅(H₂O)₂]⁴⁺ + e⁻ ⇌ [Ru(NH₃)₅(H₂O)]³⁺ + H₂O", "known_error": "Against 76 potentials that were measured, or follow from measured constants, ωB97M-V's values with no outer waters were 0.47 V off on average (83% of their mean size), with a mean error of +0.43. The other methods' average misses were: PBE0-D3(BJ) 0.36, r²SCAN-D4 0.27, LC-ωPBE-D3(BJ) 0.44, CCSD(T) 0.29 (on 12). Between like-charged cases that differ only in the ion or the ligand, the 104 changes were off by 29% of their measured mean size, and 99% of the 83 of 0.2 V or more had the right sign. Within one oxidation state, the 46 changes were off by 18% of their measured mean size, and 100% of the 35 of 0.2 V or more had the right sign. The check of ωB97M-V, whose marks were 0.3 V, 50% and 85%, was missed. For the 5 with this ligand, the mean error was +0.44, with a standard deviation of 0.12. Too few have this case's charges or this ion to give an error for those.", "standard potential against the hydrogen electrode, in V": {"ωB97M-V": 2.85, "PBE0-D3(BJ)": 2.67, "r²SCAN-D4": 2.31, "LC-ωPBE-D3(BJ)": 2.85}, "agreement": "The 4 methods agree in sign, and span 0.54, or 19% of ωB97M-V's value. They share the structures and the model of the water, whose errors aren't in that spread.", "in_another_continuum": {"ωB97M-V in C-PCM": 3.34}}], "free_energy's_parts_kJ_per_mol, with H₂ as the reductant": {"ωB97M-V energy in a vacuum": -460.5, "ωB97M-V SMD solvation": 1378.7, "the protons' cited hydration": -1112.5, "B3LYP-D4 nuclear motion, with spin and symmetry": -80.6, "total with no outer waters": -275.0, "ωB97M-V change to the model with outer waters": 86.3, "total with 12 outer waters": -188.7}, "species": [{"species": "[Ru(NH₃)₅(H₂O)₂]⁴⁺", "spin": "singlet", "spins_tried": ["triplet", "singlet"], "coordination_number": 7, "shape": "capped trigonal prismatic", "opposite_each_other": ["H₂O and NH₃", "NH₃ and NH₃"], "bonds_to_the_centre": [{"donor": "NH₃", "B3LYP-D4_lengths_Å": [2.088, 2.098, 2.114, 2.127, 2.135], "ωB97M-V_bond_orders": [0.53, 0.61, 0.58, 0.5, 0.49]}, {"donor": "H₂O", "B3LYP-D4_lengths_Å": [2.076, 2.141], "ωB97M-V_bond_orders": [0.35, 0.3]}], "ωB97M-V_charges_e": {"Ru": 1.38, "NH₃, on average": 0.43, "H₂O, on average": 0.24}, "most_positive_proton": {"on": "O", "ωB97M-V_charge_e": 0.462, "B3LYP-D4_bond_length_Å": 0.974}, "ωB97M-V_levels_eV": {"highest filled": -11.672, "lowest empty": -1.562}, "ωB97M-V_dipole_D": 3.65, "ωB97M-V_SMD_solvation_energy_kJ_per_mol": -3223.0, "B3LYP-D4_zero_point_energy_kJ_per_mol": 674.5, "symmetry_number": 0.5, "searched": {"relaxations by the learned potential": 440, "constitutions ranked by DFT": 9, "forms that DFT began to relax": 15}, "other_forms": [{"form": "[Ru(NH₃)₅(H₂O)]⁴⁺", "spin": "triplet", "shape": "octahedral", "donors": {"NH₃": 5, "H₂O": 1}, "free_energy_above_it_with_no_outer_waters_kJ_per_mol": {"ωB97M-V": 10.9, "PBE0-D3(BJ)": -9.4, "r²SCAN-D4": -8.5, "LC-ωPBE-D3(BJ)": -15.6}}], "B3LYP-D4_harmonic_wavenumbers_cm⁻¹": "68 92 167 172 186 207 222 256 265 284 297 309 315 327 335 370 390 402 405 420 428 456 484 493 504 514 657 786 807 814 832 838 848 870 879 896 909 929 947 1332 1345 1370 1376 1407 1572 1579 1581 1589 1592 1604 1612 1617 1620 1633 1648 1660 3410 3413 3418 3421 3425 3516 3517 3518 3520 3521 3522 3525 3526 3538 3544 3681 3703 3764 3776", "B3LYP-D4_atoms_Å": "Ru 0.000 0.000 0.000; N 2.046 0.132 -0.517; H 2.595 -0.615 -0.076; H 2.202 0.035 -1.528; H 2.469 1.021 -0.222; N 0.203 1.469 -1.484; H -0.679 1.984 -1.589; H 0.904 2.174 -1.224; H 0.456 1.094 -2.408; N -1.676 -0.221 -1.304; H -2.339 0.555 -1.188; H -1.434 -0.275 -2.300; H -2.195 -1.080 -1.091; N 0.404 -1.902 -0.761; H 1.159 -2.378 -0.253; H -0.414 -2.518 -0.688; H 0.672 -1.887 -1.753; N 1.082 -0.149 1.825; H 1.763 0.606 1.967; H 1.581 -1.042 1.920; H 0.413 -0.092 2.600; O -0.649 1.759 1.035; O -1.356 -0.920 1.274; H -1.465 2.178 0.705; H -0.006 2.478 1.166; H -1.834 -0.365 1.918; H -1.917 -1.685 1.052", "forms_compared_with_outer_waters": {"about": "Each is from its own search, and as DFT left it. Their free energies are by ωB97M-V and the learned potential's vibrations, and are unsure by about 10 kJ/mol. ", "forms": [{"form": "[Ru(NH₃)₅(H₂O)₂]⁴⁺", "spin": "singlet", "shape": "capped octahedral", "donors": {"NH₃": 5, "H₂O": 2}, "free_energy_kJ_per_mol": 0}, {"form": "[Ru(NH₃)₅(H₂O)]⁴⁺", "spin": "triplet", "shape": "octahedral", "donors": {"NH₃": 5, "H₂O": 1}, "free_energy_kJ_per_mol": 20}]}, "its_clusters_with_outer_waters": [{"hydrogen_bonds_given_to_the_outer_waters": 14, "hydrogen_bonds_taken_from_them": 1, "ωB97M-V_charge_on_them_e": 0.73, "B3LYP-D4_bonds_to_the_centre_Å": {"NH₃": [2.106, 2.107, 2.112, 2.13, 2.139], "H₂O": [2.075, 2.103]}, "ωB97M-V_chemical_potential_less_that_with_no_outer_waters_kJ_per_mol": -82.5}], "the_first_cluster's_B3LYP-D4_atoms_Å": "Ru 0.000 0.000 0.000; N 1.877 -0.415 -0.862; H 2.294 -1.237 -0.406; H 1.782 -0.608 -1.873; H 2.508 0.392 -0.735; N 0.360 1.398 -1.533; H -0.422 2.051 -1.615; H 1.202 1.949 -1.298; H 0.507 0.947 -2.450; N -1.836 0.026 -1.080; H -2.250 0.966 -1.082; H -1.743 -0.294 -2.056; H -2.518 -0.599 -0.631; N -0.098 -1.999 -0.674; H 0.665 -2.574 -0.292; H -0.974 -2.438 -0.377; H -0.059 -2.069 -1.695; N 1.414 -0.043 1.604; H 2.164 0.646 1.506; H 1.851 -0.969 1.699; H 0.936 0.170 2.482; O -0.437 1.823 0.952; O -1.129 -0.786 1.554; H -1.165 2.360 0.541; H 0.308 2.437 1.226; H -1.197 -0.214 2.386; H -2.039 -1.175 1.337; O 2.238 -2.853 0.963; H 1.542 -3.193 1.573; H 2.964 -3.493 0.995; O 1.566 3.257 1.855; H 1.435 4.215 1.925; H 1.530 2.903 2.786; O -2.222 -4.360 0.914; H -1.898 -4.739 0.082; H -1.413 -4.121 1.424; O -3.319 -1.897 0.751; H -4.125 -1.832 1.287; H -3.035 -2.849 0.778; O 1.049 -0.539 -3.609; H 1.484 -0.464 -4.471; H 0.142 -0.882 -3.782; O 2.884 2.280 -0.383; H 2.569 2.702 0.448; H 3.628 2.816 -0.694; O -2.522 2.936 3.296; H -2.482 3.130 2.346; H -3.469 2.929 3.507; O -1.578 -1.309 -3.726; H -1.773 -2.256 -3.642; H -2.084 -1.017 -4.501; O -2.495 2.952 -0.312; H -3.345 3.049 0.145; H -2.351 3.800 -0.762; O 1.205 2.172 4.299; H 1.905 1.583 4.621; H 0.417 1.596 4.182; O -1.125 0.664 3.733; H -1.486 0.197 4.502; H -1.702 1.465 3.606; O -0.072 -3.342 2.378; H -0.390 -2.420 2.293; H -0.082 -3.535 3.329"}, {"species": "[Ru(NH₃)₅(H₂O)]³⁺", "spin": "doublet", "spins_tried": ["doublet"], "ωB97M-V_⟨S²⟩": 0.754, "coordination_number": 6, "shape": "octahedral", "opposite_each_other": ["H₂O and NH₃", "NH₃ and NH₃", "NH₃ and NH₃"], "bonds_to_the_centre": [{"donor": "NH₃", "B3LYP-D4_lengths_Å": [2.079, 2.116, 2.117, 2.118, 2.118], "ωB97M-V_bond_orders": [0.48, 0.41, 0.41, 0.41, 0.41]}, {"donor": "H₂O", "B3LYP-D4_lengths_Å": [2.071], "ωB97M-V_bond_orders": [0.34]}], "ωB97M-V_charges_e": {"Ru": 1.26, "NH₃, on average": 0.3, "H₂O": 0.23}, "ωB97M-V_spin_on_the_centre": 1.01, "most_positive_proton": {"on": "O", "ωB97M-V_charge_e": 0.453, "B3LYP-D4_bond_length_Å": 0.973}, "ωB97M-V_levels_eV": {"highest filled": -10.063, "lowest empty": -1.388}, "ωB97M-V_dipole_D": 1.18, "ωB97M-V_SMD_solvation_energy_kJ_per_mol": -1813.5, "B3LYP-D4_zero_point_energy_kJ_per_mol": 585.5, "symmetry_number": 4, "searched": {"relaxations by the learned potential": 660, "constitutions ranked by DFT": 8, "forms that DFT began to relax": 10}, "B3LYP-D4_harmonic_wavenumbers_cm⁻¹": "20i 58 75 104 135 141 165 174 176 199 213 215 223 229 274 316 438 444 445 455 469 495 695 701 714 737 755 757 764 790 796 818 835 1302 1310 1326 1330 1346 1575 1576 1582 1584 1585 1587 1590 1592 1600 1603 1607 3423 3430 3432 3432 3433 3518 3526 3527 3528 3528 3528 3537 3539 3539 3541 3715 3797", "B3LYP-D4_atoms_Å": "Ru 0.000 0.000 0.000; N 0.185 0.899 -1.909; H -0.623 1.464 -2.187; H 0.999 1.523 -1.941; H 0.328 0.212 -2.657; N -1.291 -1.433 -0.776; H -0.973 -2.394 -0.610; H -2.225 -1.361 -0.355; H -1.432 -1.336 -1.788; N -0.187 -0.900 1.906; H 0.373 -1.750 2.027; H 0.112 -0.251 2.642; H -1.154 -1.158 2.133; N -1.630 1.284 0.423; H -1.384 1.943 1.169; H -2.462 0.782 0.753; H -1.935 1.852 -0.374; N 1.635 -1.278 -0.422; H 1.721 -2.072 0.219; H 1.593 -1.673 -1.368; H 2.522 -0.766 -0.370; O 1.264 1.421 0.819; H 1.343 2.314 0.442; H 2.123 1.179 1.207", "its_clusters_with_outer_waters": [{"hydrogen_bonds_given_to_the_outer_waters": 12, "hydrogen_bonds_taken_from_them": 1, "ωB97M-V_charge_on_them_e": 0.46, "B3LYP-D4_bonds_to_the_centre_Å": {"NH₃": [2.079, 2.114, 2.117, 2.126, 2.131], "H₂O": [2.077]}, "ωB97M-V_chemical_potential_less_that_with_no_outer_waters_kJ_per_mol": -12.2}], "the_first_cluster's_B3LYP-D4_atoms_Å": "Ru 0.000 0.000 0.000; N 0.658 0.741 -1.867; H 0.129 0.331 -2.647; H 0.579 1.763 -1.919; H 1.642 0.516 -2.040; N -1.602 -0.985 -0.886; H -1.591 -1.983 -0.623; H -2.508 -0.609 -0.589; H -1.551 -0.958 -1.915; N -0.773 -0.790 1.805; H -0.638 -1.799 1.894; H -0.336 -0.366 2.627; H -1.785 -0.610 1.865; N -1.233 1.703 0.346; H -1.197 1.997 1.329; H -2.218 1.543 0.123; H -0.936 2.510 -0.210; N 1.283 -1.661 -0.338; H 1.249 -2.365 0.412; H 1.071 -2.165 -1.206; H 2.256 -1.352 -0.412; O 1.612 0.944 0.908; H 1.524 1.920 1.107; H 2.499 0.815 0.441; O 3.427 2.822 -2.026; H 3.378 2.625 -2.974; H 2.532 3.168 -1.788; O 0.049 -3.535 -2.490; H -0.446 -3.771 -1.669; H 0.248 -4.373 -2.933; O 1.233 3.509 1.512; H 1.983 3.953 1.936; H 0.587 3.301 2.234; O 0.920 3.696 -1.230; H 0.681 4.585 -1.532; H 0.987 3.757 -0.250; O -0.465 2.400 3.300; H -0.784 2.832 4.106; H 0.153 1.698 3.601; O -0.716 -1.208 -3.728; H -0.466 -2.106 -3.403; H -1.357 -1.357 -4.439; O -1.221 -3.816 -0.055; H -1.860 -4.520 0.128; H -0.554 -3.860 0.669; O 1.238 -2.389 4.106; H 0.489 -2.481 4.714; H 1.328 -1.419 3.960; O 3.785 0.625 -0.479; H 4.629 0.713 -0.010; H 3.727 1.417 -1.078; O 1.493 0.368 3.666; H 2.223 0.698 4.212; H 1.771 0.512 2.736; O -3.663 -0.237 1.292; H -4.044 0.580 1.650; H -4.329 -0.916 1.480; O 0.849 -3.759 1.775; H 1.400 -4.554 1.817; H 0.978 -3.295 2.642"}], "run_times": ["a search by a learned potential (OrbMol-v2, with a cheap continuum), with single points and forces by B3LYP-D4 in C-PCM water in PySCF, 3 runs (27 atoms): 259 to 296 s each on 16 vCPUs (AMD EPYC, Intel Xeon).", "relaxation of the likeliest forms by B3LYP-D4 in C-PCM water, in PySCF, 5 runs (24 to 27 atoms): 694 to 1,467 s each on 8 vCPUs (AMD EPYC, Intel Xeon).", "a search by a learned potential (OrbMol-v2, with a cheap continuum), with single points by B3LYP-D4 in C-PCM water in PySCF (3 atoms): 18 s on 8 vCPUs (AMD EPYC).", "relaxation of the likeliest forms by B3LYP-D4 in C-PCM water, in PySCF (3 atoms): 17 s on 4 vCPUs (AMD EPYC).", "vibrations by B3LYP-D4 in C-PCM water, in PySCF, 2 runs (2 to 3 atoms): 5 to 7 s each on 4 vCPUs (AMD EPYC).", "def2-TZVPD single points in PySCF, in four functionals in SMD water, and in ωB97M-V also in C-PCM and a vacuum, 12 runs (2 to 27 atoms): 5 to 924 s each on 4 vCPUs (AMD EPYC, Intel Xeon).", "vibrations by B3LYP-D4 in C-PCM water, in PySCF, 4 runs (24 to 27 atoms): 580 to 839 s each on 16 vCPUs (AMD EPYC).", "a search of outer waters by a learned potential (OrbMol-v2, with a cheap continuum), 3 runs (60 to 63 atoms): 864 to 1,251 s each on 32 vCPUs (AMD EPYC, Intel Xeon).", "relaxation with outer waters by B3LYP-D4 in C-PCM water, in PySCF, 3 runs (60 to 63 atoms): 1,455 to 3,103 s each on 16 vCPUs (AMD EPYC).", "def2-TZVPD single points in PySCF, in three functionals in SMD water (63 atoms): 1,125 s on 32 vCPUs (AMD EPYC).", "def2-TZVPD single points in PySCF, in three functionals in SMD water, 2 runs (60 atoms): 1,735 to 1,785 s each on 16 vCPUs (AMD EPYC, Intel Xeon).", "vibrations with outer waters by B3LYP-D4 in C-PCM water, in PySCF, 7 runs (60 to 63 atoms): 1,678 to 2,709 s each on 32 vCPUs (AMD EPYC, Intel Xeon).", "a search by a learned potential (OrbMol-v2, with a cheap continuum), with single points by B3LYP-D4 in C-PCM water in PySCF, 2 runs (27 atoms): 106 to 217 s each on 16 vCPUs (AMD EPYC, Intel Xeon).", "relaxation by B3LYP-D4 in C-PCM water, in PySCF (2 atoms): 17 s on 4 vCPUs (AMD EPYC)."]}